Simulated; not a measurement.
{"formula": "Ag3Cl3F2", "space_group": "Cm", "property": "relaxed structure and formation energy", "method": {"name": "r²SCAN", "program": "dft", "known_error": "On oxides and halides in our tests, it missed measured formation enthalpies by 0.07 eV per atom and volumes by 1% on average. Its competing phases and elements may have used any of our builds. Put on one zero, their energies agreed within 0.13 meV per atom in nine of ten, but about one magnetic run in fifty ended in another state."}, "notes": ["The hull is built from a list of measured and predicted phases of these elements, in the same method. Most of those were relaxed by a learned potential and then loosely by DFT, which in a few left the potential's cell as it was.", "In our tests the cohesive energies of 22 transition metals missed by 0.4 eV per atom on average, and a compound carries its elements' errors in proportion.", "A label such as Ag1 counts that element's sites, in the structure's order.", "The formation energy is relative to fcc Ag, Cl₂ molecules and F₂ molecules.", "Our list of phases has no other structure of this formula, so none was compared."], "caution": "Some of these results are doubtful; see the notes after them.", "structure": {"cell": {"a": 12.318, "b": 4.943, "c": 11.898, "beta": 90.88}, "sites": [["Ag", "2a", 0, 0, 0], ["Ag", "2a", 0.0236, 0, 0.4015], ["Ag", "2a", 0.0529, 0, 0.713], ["Ag", "2a", 0.6628, 0, 0.2206], ["Ag", "2a", 0.703, 0, 0.9006], ["Ag", "2a", 0.7331, 0, 0.5176], ["Cl", "2a", 0.0728, 0, 0.1964], ["Cl", "2a", 0.2036, 0, 0.5057], ["Cl", "2a", 0.6401, 0, 0.703], ["Cl", "2a", 0.8032, 0, 0.0765], ["Cl", "2a", 0.8374, 0, 0.3384], ["Cl", "2a", 0.8818, 0, 0.8228], ["F", "2a", 0.139, 0, 0.879], ["F", "2a", 0.5602, 0, 0.9938], ["F", "2a", 0.5771, 0, 0.3765], ["F", "2a", 0.9511, 0, 0.5641]], "relaxed_in": "r²SCAN", "before_relaxation": {"source": "a calculated one from the Alexandria database", "space_group": "Cm", "cell": {"a": 12.627, "b": 4.991, "c": 12.086, "beta": 91.02}, "sites": [["Ag", "2a", 0, 0, 0], ["Ag", "2a", 0.0256, 0, 0.399], ["Ag", "2a", 0.0523, 0, 0.7138], ["Ag", "2a", 0.6679, 0, 0.218], ["Ag", "2a", 0.7056, 0, 0.8982], ["Ag", "2a", 0.7351, 0, 0.5147], ["Cl", "2a", 0.0734, 0, 0.1937], ["Cl", "2a", 0.2056, 0, 0.5005], ["Cl", "2a", 0.6455, 0, 0.6983], ["Cl", "2a", 0.8043, 0, 0.075], ["Cl", "2a", 0.8393, 0, 0.3396], ["Cl", "2a", 0.8846, 0, 0.825], ["F", "2a", 0.1381, 0, 0.8744], ["F", "2a", 0.5623, 0, 0.9903], ["F", "2a", 0.5807, 0, 0.3712], ["F", "2a", 0.9572, 0, 0.5644]]}}, "values": {"formation_energy_eV_per_atom": -0.823, "energy_above_hull_meV_per_atom": 53, "cohesive_energy_eV_per_atom": 2.61, "band_gap_eV": 0.08, "gap_is_direct": false, "least_direct_gap_eV": 0.2, "density_g_per_cm3": 4.29, "volume_Å3_per_atom": 22.64, "magnetic_order": "none", "dimensions_of_bonding": 3, "is_polar": true, "nearest_neighbours_Å": {"Ag–F": 2.09, "Ag–Cl": 2.4}, "neighbours": {"Ag1": "3 F (1 at 2.25 and 2 at 2.58 Å) and 3 Cl (1 at 2.49, 1 at 2.54 and 1 at 2.60 Å)", "Ag2 and Ag5": "3 F (1 at 2.09 to 2.14 and 2 at 2.58 to 2.61 Å) and 3 Cl at 2.40 to 2.52 Å", "Ag3": "2 F at 2.15 and 2.23 Å (173° apart) and 4 Cl (1 at 2.50, 2 at 2.70 and 1 at 3.11 Å)", "Ag4": "1 F at 2.15 Å and 4 Cl (1 at 2.45, 1 at 2.55 and 2 at 2.72 Å) [distorted AgFCl₄ trigonal bipyramid]", "Ag6": "4 Cl (3 at 2.50 and 1 at 2.51 Å) and 2 F at 2.53 and 2.73 Å", "Cl1 and Cl3": "4 Ag at 2.46 to 2.72 Å", "Cl2": "4 Ag (2 at 2.50, 1 at 2.52 and 1 at 3.11 Å)", "Cl4, Cl5 and Cl6": "3 Ag at 2.40 to 2.60 Å", "F1": "4 Ag (1 at 2.23, 1 at 2.25 and 2 at 2.61 Å, the nearest two 102° apart)", "F2": "3 Ag (1 at 2.09 and 2 at 2.58 Å)", "F3": "4 Ag (1 at 2.15, 1 at 2.53 and 2 at 2.58 Å)", "F4": "3 Ag (1 at 2.14, 1 at 2.15 and 1 at 2.73 Å, the nearest two 120° apart)"}, "shortest_distances_of_other_pairs_Å": {"Ag–Ag": 3.49}, "lowest_mixture_of_other_formulas": [{"formula": "AgF2", "space_group": "Pbca", "share_of_atoms": 0.375, "formation_energy_eV_per_atom": -1.328, "structure_is_from": "the Materials Project"}, {"formula": "Ag3Cl5", "space_group": "C2/m", "share_of_atoms": 0.333, "formation_energy_eV_per_atom": -0.584, "structure_is_by_analogy": true}, {"formula": "Ag3Cl4", "space_group": "P-1", "share_of_atoms": 0.292, "formation_energy_eV_per_atom": -0.626, "structure_is_by_analogy": true}], "energy_above_that_mixture_meV_per_atom": 53}, "notes_on_the_results": {"notes": ["DFT reaches this structure both by itself and after a learned potential has taken the relaxation's first steps. No distortion of lower symmetry was looked for, except any that an order of spins or orbitals brings, so the crystal may be unstable against one.", "With a gap as narrow as this crystal's, r²SCAN can put the wrong valley lowest, as it does in Ge.", "Through its 3 to 4 Cl and 1 to 3 F, each Ag shares edges with 3 to 6 Ag, and corners with 4 to 7 Ag (Ag–Cl/F–Ag 104 to 171°).", "No lower state came from starting with parallel or opposed spins. The first, coarse run had moments, which died in the relaxation.", "The band gap is indirect, from the zone-boundary point k = (0.5, 0.5, −0.5) to the zone-boundary point k = (1, 0, −0.5). The least direct gap lies at a point near k = (0.31, 0.31, 0.44). Here k is in the reciprocal axes of the conventional cell.", "In r²SCAN, a gap as narrow as this crystal's is often half the real one, or less."]}, "run_times": {"relaxation_and_ground_state": ["The learned potential PET-MAD, first guess at the structure, which DFT may not use (16 atoms): 19 s on 4 vCPUs (Intel Xeon).", "r²SCAN single point, 4 runs (16 atoms): from 33 s (80 k-points, light settings) to 71 s (24 k-points, spin-polarised) on 4 vCPUs (Intel Xeon), summing to 3.3 min.", "r²SCAN single point, 21 runs: from 14 s (16 atoms, 80 k-points, spin-polarised, light settings) to 2.1 min (32 atoms, 48 k-points, spin-polarised, light settings) on 16 vCPUs, summing to 14 min.", "r²SCAN relaxation, 4 runs (16 atoms, spin-polarised): from 38 s (48 k-points, 8 steps) to 4.3 min (108 k-points, 14 steps) on 16 vCPUs, summing to 10 min.", "r²SCAN single point with band energies, 3 runs (16 atoms, 128 k-points): from 30 s (bands at 15 k-points) to 60 s (bands at 202 k-points) on 16 vCPUs (Intel Xeon), summing to 2.1 min.", "Together these used 7.2 vCPU-hours."]}}